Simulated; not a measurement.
{"formula": "Sc5Pd3", "space_group": "P6_3/mcm", "property": "orbital make-up of the electronic states", "method": {"name": "r²SCAN, with Löwdin's projections of the states", "program": "our DFT code", "known_error": "In our tests on 61 crystals, our DFT code and VASP agreed within 0.05 eV on a centre and 1 point on a share nine times in ten, but another choice of orbitals often changes a share by 10 to 60% of itself, and typically moves a centre by 0.1 eV, or by 0.3 for an early metal's d and 0.7 for a metal's p."}, "notes": ["Our DFT code projects the states on free atoms' orbitals, made orthogonal by Löwdin's method, and our own script averages over energy, so counts and shares are approximate.", "A shell's centre is the mean energy of the middle 80% of its filled states, over all its element's atoms, and its marks are the means around their 10% and 90% points. Its count includes its share of the bonds, so a formally empty shell has one too.", "Energies are from the Fermi level, and states are counted down to −12 eV, or −17 for Sc 3d. A shell may have gaps between its marks, so its centre is a mean and needn't be a level. Weight in a distant band can pull a mark far out, and the centre too.", "Densities of states are of both spins, and are converged to about 5%, except beside narrow peaks and in dips. Those at the Fermi level are averaged over about 0.1 eV, so beside a steep edge they take in its tail.", "The rest of the states lies in shells that aren't named, such as most elements' outer s, or in no orbital, as between the atoms. Most metals' empty p shells aren't projected on, so their neighbours' counts and shares take in part of that weight.", "The d shell of Sc is wide enough to take in part of the neighbours' states, so its weight in the filled states and at the Fermi level can be too high."], "values": {"filled_shells": {"Sc 3d": {"electrons_per_atom": 1.8, "centre_eV": -1.75, "lower_mark_eV": -4.2, "upper_mark_eV": -0.2}, "Pd 4d": {"electrons_per_atom": 9.3, "centre_eV": -3.8, "lower_mark_eV": -4.4, "upper_mark_eV": -2.9}}, "states_at_the_fermi_level_per_eV_per_atom": 0.86, "mean_states_per_eV_per_atom_in_ranges_from_the_fermi_level": {"−1.5 to 0 eV": 0.63, "−0.3 to 0 eV": 0.72, "0 to 0.3 eV": 0.93, "0 to 1.5 eV": 1.34}, "shares_at_the_fermi_level_percent": {"Sc 3d": 71, "Pd 4d": 5, "the rest": 24}, "states_at_the_fermi_level_per_eV_per_atom_of_its_element": {"Sc 3d": 0.99, "Pd 4d": 0.12}}, "structure": {"cell": {"a": 8.03, "c": 5.63}, "sites": [["Sc", "4d", "1/3", "2/3", 0], ["Sc", "6g", 0.2387, 0, 0.25], ["Pd", "6g", 0.5986, 0, 0.25]], "relaxed_in": "r²SCAN", "starting_structure": "a calculated one, made by putting other elements into a structure from the Materials Project or the Crystallography Open Database and relaxing it with the learned potential PET-OMat"}, "ground_state": {"method": "r²SCAN", "program": "our DFT code", "energy_above_hull_meV_per_atom": 35, "magnetic_order": "none"}, "notes_on_the_results": {"notes": ["Within 1.5 eV of the Fermi level the density of states, per eV and atom and averaged over about 0.1 eV, is highest (1.68) at +1.10 eV. It stays above half of that from +0.18 to +1.43 eV. Within 1.5 eV of the Fermi level it is lowest (0.38) at −0.90 eV."]}, "run_times": {"this_property": ["Our DFT code, r²SCAN single point with density of states (16 atoms, 175 k-points, 1,200-point k-mesh for the density of states): 17 s on 16 vCPUs (AMD EPYC)."]}}